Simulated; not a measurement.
{"formula": "La2YPd2", "space_group": "P4/mbm", "property": "plasma frequency and Fermi velocity", "method": {"name": "r²SCAN", "program": "The DFT code and BoltzTraP2 26.3.1", "known_error": "In our tests on 28 metals, its plasma frequencies missed the measured ones by 13% in the median and were mostly too high, most of all in the magnets Fe and FeSn, at 1.7 and 2.6 times the measured."}, "notes": ["BoltzTraP2 interpolated the bands from 1296 irreducible k-points. The sums over the Fermi surface are at 300 K, without spin–orbit coupling. The plasma frequency is Drude's, unscreened. All electrons are taken to have one mean free path λ, which isn't calculated. Correlations that make electrons heavier are left out."], "structure": {"cell": {"a": 8.019, "c": 4.116}, "sites": [["La", "4g", 0.1694, 0.6694, 0], ["Y", "2b", 0, 0, 0.5], ["Pd", "4h", 0.3701, 0.8701, 0.5]], "relaxed_in": "r²SCAN", "starting_structure": "a calculated one from the Open Quantum Materials Database"}, "values": {"plasma_frequency_eV": 2.66, "rms_fermi_velocity_1e5_m_per_s": 2.68, "resistivity_times_mean_free_path_1e-16_ohm_m2": 20.7, "lowest_plasma_frequency_eV": 2.43, "highest_plasma_frequency_eV": 3.05, "resistivity_times_mean_free_path_along_best_axis_1e-16_ohm_m2": 16.5, "resistivity_times_mean_free_path_along_worst_axis_1e-16_ohm_m2": 23.8}, "ground_state": {"method": "r²SCAN", "program": "dft", "energy_above_hull_meV_per_atom": 43, "magnetic_order": "none"}, "notes_on_the_results": {"notes": ["The plasma frequency is 2.43 eV in the ab plane and 3.05 along c, with a root mean square of 2.66. On their own k-mesh, these sums have 0.99 states per eV and atom at the Fermi level.", "The resistivity times λ is 23.8 × 10⁻¹⁶ Ω m² in the ab plane and 16.5 along c, with a harmonic mean of 20.7."]}, "run_times": {"this_property": ["r²SCAN single point with band energies (10 atoms, 160 k-points, bands at 42 k-points): 18 s on 4 vCPUs (AMD EPYC).", "r²SCAN single point with band energies, 9 runs (10 atoms, 160 k-points): from 10 s (bands at 90 k-points) to 28 s (bands at 648 k-points) on 16 vCPUs (AMD EPYC), summing to 3.0 min.", "BoltzTraP2, band interpolation and Boltzmann transport, 5 runs (10 atoms, 8 bands): from 3 s (42 irreducible k-points) to 11 s (1,296 irreducible k-points) on 4 vCPUs (AMD EPYC), summing to 26 s.", "Together these used 50 vCPU-minutes."]}}